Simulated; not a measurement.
{"material": "amorphous Ge₂₀As₁₉Te₆₁", "nominal_atomic_percent": {"As": 19.0, "Ge": 20.0, "Te": 61.0}, "how_its_cells_were_made": "A learned potential (a NEP) cooled 6 melts of about 100 atoms (starting temperature 1200 K) at 0.7 K/ps, under 0.3 GPa, and another, PET-MAD, annealed them. VASP, in r²SCAN+rVV10 without spin, then relaxed each glass's atoms and volume at 0 K. The melts were cooled under a load, which was chosen to bring six trial glasses near their measured densities. So fast a quench leaves more disorder than a real glass has, and the composition may really crystallise or unmix.", "cell": "Number 4 of 6. One cell's values scatter about the glass's.", "atoms_in_the_cell": {"As": 20, "Ge": 20, "Te": 62}, "structure": {"method": "A learned potential's quench, last relaxed in r²SCAN+rVV10 by our DFT code.", "cubic_cell_side_angstrom": 14.884, "positions_angstrom": {"As": [[0.79, 13.44, 12.14], [5.52, 12.86, 0.55], [12.28, 4.83, 1.17], [1.98, 0.14, 6.79], [12.1, 10.26, 1.09], [4.76, 12.13, 2.84], [4.71, 9.34, 14.4], [10.96, 2.74, 0.85], [11.12, 3.78, 9.2], [7.57, 13.79, 1.64], [10.53, 4.08, 6.78], [7.75, 10.5, 3.69], [1.68, 1.7, 10.33], [6.42, 10.35, 11.02], [2.66, 8.64, 3.36], [11.85, 5.72, 3.5], [4.1, 14.07, 9.81], [1.67, 0.8, 12.69], [13.96, 11.73, 5.87], [1.72, 14.35, 9.25]], "Ge": [[11.22, 8.77, 13.0], [13.67, 9.22, 10.15], [11.05, 11.66, 3.08], [1.27, 9.1, 5.39], [3.5, 3.28, 0.81], [14.45, 3.74, 1.69], [4.81, 8.63, 4.52], [13.72, 0.2, 0.31], [12.49, 11.91, 13.56], [10.25, 13.52, 4.78], [8.12, 1.32, 4.62], [8.83, 3.79, 1.54], [7.52, 1.12, 9.12], [2.38, 2.88, 4.08], [4.43, 2.98, 7.22], [8.21, 3.59, 12.73], [13.63, 12.31, 9.36], [6.55, 7.74, 8.87], [14.57, 5.03, 10.18], [1.9, 6.62, 1.26]], "Te": [[0.77, 5.05, 3.66], [4.41, 9.26, 8.39], [10.19, 1.36, 9.82], [13.59, 13.99, 7.28], [7.83, 5.38, 14.59], [10.04, 9.8, 4.76], [10.14, 11.06, 12.48], [10.16, 6.67, 7.05], [13.03, 13.84, 11.4], [7.1, 9.19, 13.25], [6.88, 2.18, 2.41], [4.32, 1.89, 9.91], [7.68, 13.29, 8.25], [13.83, 9.37, 12.81], [13.33, 5.63, 12.42], [6.69, 8.23, 2.79], [12.89, 4.33, 5.59], [3.88, 0.09, 0.56], [0.83, 10.74, 9.63], [11.38, 13.79, 0.61], [8.9, 0.18, 14.55], [13.54, 12.76, 3.55], [9.3, 5.21, 3.66], [5.58, 6.1, 10.7], [1.73, 11.63, 5.98], [3.81, 14.55, 3.35], [13.71, 8.68, 4.53], [8.5, 11.34, 1.23], [11.79, 10.55, 8.82], [10.61, 13.47, 7.49], [1.2, 4.39, 14.57], [1.34, 7.12, 7.23], [2.52, 10.91, 2.1], [4.74, 4.33, 4.48], [14.44, 1.28, 2.57], [5.54, 10.56, 6.11], [4.57, 0.44, 6.38], [7.84, 4.45, 10.27], [3.78, 13.86, 12.37], [13.55, 2.84, 9.13], [4.41, 3.36, 13.19], [13.81, 1.86, 13.27], [13.68, 7.01, 8.6], [7.39, 2.59, 6.83], [3.43, 10.47, 12.41], [0.36, 12.94, 14.7], [2.25, 4.99, 10.21], [10.55, 8.2, 0.62], [10.64, 2.65, 13.04], [4.2, 6.56, 6.13], [10.68, 1.2, 4.15], [4.47, 5.81, 1.55], [10.98, 6.72, 11.38], [7.42, 6.57, 6.7], [14.22, 8.87, 1.81], [7.36, 12.88, 11.08], [3.7, 6.94, 13.83], [1.54, 2.74, 6.71], [8.51, 9.2, 9.74], [7.56, 13.66, 5.01], [6.53, 1.53, 13.03], [2.88, 8.04, 10.97]]}}, "density": {"method": "The volume that VASP's r²SCAN+rVV10 gave after the learned potential's quench.", "known_error": "It was about 4% under the measured density in 32 chalcogenide glasses and films.", "g_per_cm3": 5.47}, "thermal_conductivity": {"method": "Calculated by the harmonic theory of Allen and Feldman, in r²SCAN+rVV10 without spin, by our plane-wave PAW DFT code. That relaxed the cell's atoms again at its volume, to 0.003 eV/Å, and found its force constants by perturbation theory, at 300 eV and Γ. They were interpolated to 4×4×4 wavevectors. The long-ranged forces of the Born charges are left out in this cell, where the filled and empty levels at that k-point, which may be a defect's, lie within 0.5 eV, and the levels there are smeared by 0.05 eV. A mode's diffusivity sums its couplings to the others by the heat flux, and we gave that sum's delta function a Gaussian's standard deviation of 0.29 meV, which is four spacings of the lower half of the modes. The modes have Bose–Einstein statistics, and the structure is frozen at every temperature. Anharmonicity, the long free paths of sound waves, any electrons' heat and a film's interfaces are left out.", "known_error": "It usually reads low, and it failed its check on changes. For about 35 chalcogenide glasses and films at room temperature, it gave a median of about 0.75 of the measured value, and 0.6 to 1.15 for eight in ten. Most bulk selenides read about 0.7, as did Ge₂Sb₂Te₅, the best-measured film, while one laboratory's films and two Te-rich glasses mostly read high. It followed the changes among bulk Ge–Ga–Se glasses, but among like tellurides it did worse than assuming none. Other temperatures are unchecked, and many such glasses soften or crystallise below 600 K.", "cautions": ["Some of these results are doubtful; see the notes after them."], "at_300_k_w_per_m_k": 0.141, "along_x_y_and_z_at_300_k_w_per_m_k": [0.148, 0.126, 0.15], "by_temperature_w_per_m_k": {"100 K": 0.133, "150 K": 0.138, "200 K": 0.14, "250 K": 0.141, "300 K": 0.141, "400 K": 0.142, "500 K": 0.142, "600 K": 0.142}, "notes_on_the_results": {"cautions": ["In this cell, some interpolated modes away from Γ are imaginary, and are left out."]}}, "run_times": ["r²SCAN+rVV10 relaxation, perturbation theory and Allen–Feldman sums in our DFT code (102 atoms): 2,969 s on 16 vCPUs (AMD EPYC)."]}